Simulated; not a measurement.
{"material": "amorphous Si₀.₉Ba₀.₁O₁.₉ on GaN", "family": "amorphous insulators on GaN and silicon carbide", "design": {"channel": "GaN", "host": "Si", "guest": "Ba", "share": 0.1, "nitrogen": 0}, "what": "one periodic stack of amorphous Si₀.₉Ba₀.₁O₁.₉ and GaN(0001), with two interfaces", "formula": "Ba4Ga120H18N120O87Si37", "method": "Quenched from the melt with the learned potential PET-MAD, and partly relaxed in r²SCAN with the channel's inner planes held. The barriers use this stack's line-up, HSE06 edges for the channel, and dielectric-dependent PBE0 edges for the vibrating glass. The channel is two mirrored halves, whose backs are capped with hydrogen and face each other across a gap.", "check_against_measurements": {"summary": "Barriers for holes were compared with 18 photoemission values from three groups, mostly of simple oxides on GaN. A change of insulator within one group's values was 0.63 eV off, against 1.03 eV for predicting no change, but among the metal oxides alone it was hardly better than predicting no change. Barriers for electrons failed the same check (1.6 eV off, no better than no change), and oxynitrides, the interface's own dipole and the other properties are unchecked.", "properties": {"barrier for holes": {"bar": "missed, with an error in a change of 0.63 eV, where 0.5 was allowed and predicting no change gives 1.03", "least_change_taken_as_resolved": "0.65 eV"}}, "failed": {"barrier for electrons": "an error in a change of 1.63 eV, against a bar of 0.50 and 1.60 for predicting no change"}}, "known_limit": "Against 12 measured cases on GaN and SiC, ten of this method's conduction edges were within about 0.8 eV, as often high as low. MgO's was about 3 eV too low, and that of an oxide of Al and Ti 1.5 eV too high. So a change in the barrier for electrons between insulators was no better than predicting none.", "caveats": ["By our own rule, a cell is partly crystallised if its cations' strongest Bragg peak is over half a perfect crystal's. Glassy ones have 0.15 to 0.4 of it, and some lie between.", "The hybrid's gaps of these glasses can miss those of real films by about 2 eV either way. Silica's is 9.9 eV against a measured 8.9 (Afanas'ev and Stesmans, 2000), and MgO's barriers on GaN are 2.3 eV for holes and 0.1 for electrons, against a measured 1.2 and 2.8 (Supardan and colleagues, 2019)."], "against_photoemission": "This very pair wasn't compared. In the check's SiO₂ on GaN, the barrier for holes is within 0.1 eV of the median of 2 series of measurements (whose values span 1.2 eV). This design may miss by another amount.", "quench_ps": 13.8, "partly_crystallised": false, "strongest_bragg_peak_of_the_cations": 0.205, "barriers_ev": {"electrons": 4.119, "holes": 1.005}, "r2scan_gap_at_one_k_point_ev": 1.328, "largest_force_left_ev_angstrom": 0.073, "structure_from_learned_potential": {"lattice_angstrom": [[9.567, 5.524, 0.0], [-9.567, 5.524, 0.0], [0.0, 0.0, 48.615]], "sites_fractional": [["Ga", 0.0094, 0.5031, 0.5808], ["Ga", 0.1678, 0.834, 0.5709], ["Ga", 0.001, 0.0055, 0.581], ["Ga", 0.1611, 0.319, 0.5772], ["Ga", 0.3392, 0.6697, 0.5771], ["Ga", 0.3376, 0.1788, 0.5765], ["Ga", 0.4935, 0.4873, 0.5734], ["Ga", 0.6733, 0.8326, 0.58], ["Ga", 0.505, 0.0003, 0.5772], ["Ga", 0.6711, 0.3255, 0.5786], ["Ga", 0.8336, 0.663, 0.5731], ["Ga", 0.8461, 0.1808, 0.5788], ["N", 0.1728, 0.6702, 0.563], ["N", 0.3349, 0.0051, 0.5651], ["N", 0.1642, 0.1569, 0.5626], ["N", 0.3299, 0.4943, 0.565], ["N", 0.5081, 0.8336, 0.5649], ["N", 0.5078, 0.333, 0.5619], ["N", 0.6637, 0.66, 0.5646], ["N", 0.8349, 0.0033, 0.5661], ["N", 0.6699, 0.1636, 0.5631], ["N", 0.8381, 0.4979, 0.5664], ["N", 0.9983, 0.8313, 0.5635], ["N", 0.0091, 0.3442, 0.5631], ["Ga", 0.1667, 0.665, 0.5232], ["Ga", 0.3354, 0.0026, 0.5236], ["Ga", 0.1655, 0.1649, 0.5235], ["Ga", 0.3313, 0.4986, 0.5239], ["Ga", 0.5019, 0.8339, 0.5244], ["Ga", 0.5013, 0.3327, 0.5227], ["Ga", 0.6658, 0.6668, 0.5233], ["Ga", 0.8339, 0.0015, 0.5253], ["Ga", 0.6677, 0.1664, 0.5239], ["Ga", 0.8342, 0.4977, 0.5244], ["Ga", 0.9996, 0.8348, 0.5229], ["Ga", 0.0007, 0.3346, 0.5239], ["N", 0.0, 0.5, 0.5105], ["N", 0.1667, 0.8333, 0.5105], ["N", 0.0, 0.0, 0.5105], ["N", 0.1667, 0.3333, 0.5105], ["N", 0.3333, 0.6667, 0.5105], ["N", 0.3333, 0.1667, 0.5105], ["N", 0.5, 0.5, 0.5105], ["N", 0.6667, 0.8333, 0.5105], ["N", 0.5, 0.0, 0.5105], ["N", 0.6667, 0.3333, 0.5105], ["N", 0.8333, 0.6667, 0.5105], ["N", 0.8333, 0.1667, 0.5105], ["Ga", 0.0, 0.5, 0.4703], ["Ga", 0.1667, 0.8333, 0.4703], ["Ga", 0.0, 0.0, 0.4703], ["Ga", 0.1667, 0.3333, 0.4703], ["Ga", 0.3333, 0.6667, 0.4703], ["Ga", 0.3333, 0.1667, 0.4703], ["Ga", 0.5, 0.5, 0.4703], ["Ga", 0.6667, 0.8333, 0.4703], ["Ga", 0.5, 0.0, 0.4703], ["Ga", 0.6667, 0.3333, 0.4703], ["Ga", 0.8333, 0.6667, 0.4703], ["Ga", 0.8333, 0.1667, 0.4703], ["N", 0.1667, 0.6667, 0.4571], ["N", 0.3333, 1.0, 0.4571], ["N", 0.1667, 0.1667, 0.4571], ["N", 0.3333, 0.5, 0.4571], ["N", 0.5, 0.8333, 0.4571], ["N", 0.5, 0.3333, 0.4571], ["N", 0.6667, 0.6667, 0.4571], ["N", 0.8333, 1.0, 0.4571], ["N", 0.6667, 0.1667, 0.4571], ["N", 0.8333, 0.5, 0.4571], ["N", 0.0, 0.8333, 0.4571], ["N", 1.0, 0.3333, 0.4571], ["Ga", 0.1667, 0.6667, 0.4169], ["Ga", 0.3333, 1.0, 0.4169], ["Ga", 0.1667, 0.1667, 0.4169], ["Ga", 0.3333, 0.5, 0.4169], ["Ga", 0.5, 0.8333, 0.4169], ["Ga", 0.5, 0.3333, 0.4169], ["Ga", 0.6667, 0.6667, 0.4169], ["Ga", 0.8333, 1.0, 0.4169], ["Ga", 0.6667, 0.1667, 0.4169], ["Ga", 0.8333, 0.5, 0.4169], ["Ga", 0.0, 0.8333, 0.4169], ["Ga", 1.0, 0.3333, 0.4169], ["N", 0.0, 0.5, 0.4037], ["N", 0.1667, 0.8333, 0.4037], ["N", 0.0, 0.0, 0.4037], ["N", 0.1667, 0.3333, 0.4037], ["N", 0.3333, 0.6667, 0.4037], ["N", 0.3333, 0.1667, 0.4037], ["N", 0.5, 0.5, 0.4037], ["N", 0.6667, 0.8333, 0.4037], ["N", 0.5, 0.0, 0.4037], ["N", 0.6667, 0.3333, 0.4037], ["N", 0.8333, 0.6667, 0.4037], ["N", 0.8333, 0.1667, 0.4037], ["Ga", 0.0, 0.5, 0.3634], ["Ga", 0.1667, 0.8333, 0.3634], ["Ga", 0.0, 0.0, 0.3634], ["Ga", 0.1667, 0.3333, 0.3634], ["Ga", 0.3333, 0.6667, 0.3634], ["Ga", 0.3333, 0.1667, 0.3634], ["Ga", 0.5, 0.5, 0.3634], ["Ga", 0.6667, 0.8333, 0.3634], ["Ga", 0.5, 0.0, 0.3634], ["Ga", 0.6667, 0.3333, 0.3634], ["Ga", 0.8333, 0.6667, 0.3634], ["Ga", 0.8333, 0.1667, 0.3634], ["N", 0.1667, 0.6667, 0.3503], ["N", 0.3333, 1.0, 0.3503], ["N", 0.1667, 0.1667, 0.3503], ["N", 0.3333, 0.5, 0.3503], ["N", 0.5, 0.8333, 0.3503], ["N", 0.5, 0.3333, 0.3503], ["N", 0.6667, 0.6667, 0.3503], ["N", 0.8333, 1.0, 0.3503], ["N", 0.6667, 0.1667, 0.3503], ["N", 0.8333, 0.5, 0.3503], ["N", 0.0, 0.8333, 0.3503], ["N", 1.0, 0.3333, 0.3503], ["H", 0.3333, 1.0, 0.3293], ["H", 0.1667, 0.1667, 0.3293], ["H", 0.3333, 0.5, 0.3293], ["H", 0.5, 0.8333, 0.3293], ["H", 0.6667, 0.6667, 0.3293], ["H", 0.6667, 0.1667, 0.3293], ["H", 0.8333, 0.5, 0.3293], ["H", 0.0, 0.8333, 0.3293], ["H", 1.0, 0.3333, 0.3293], ["Ga", 0.0018, 0.5056, 0.9983], ["Ga", 0.1695, 0.839, 0.9994], ["Ga", 0.0078, 0.0082, 0.9974], ["Ga", 0.1712, 0.3418, 0.0059], ["Ga", 0.331, 0.6642, 0.0004], ["Ga", 0.3376, 0.17, 0.007], ["Ga", 0.5055, 0.5058, 0.0005], ["Ga", 0.67, 0.8365, 0.0006], ["Ga", 0.5014, 0.0002, 0.9985], ["Ga", 0.6714, 0.3368, 0.0002], ["Ga", 0.8394, 0.6771, 0.9999], ["Ga", 0.834, 0.1679, 0.0004], ["N", 0.1662, 0.6709, 0.0129], ["N", 0.3378, 0.0036, 0.0138], ["N", 0.1716, 0.1733, 0.0139], ["N", 0.3397, 0.5028, 0.015], ["N", 0.4995, 0.8323, 0.0124], ["N", 0.5043, 0.3374, 0.0132], ["N", 0.6702, 0.6705, 0.0138], ["N", 0.8402, 0.0046, 0.0127], ["N", 0.665, 0.1648, 0.0135], ["N", 0.8361, 0.508, 0.0131], ["N", 0.0074, 0.8442, 0.013], ["N", 0.0027, 0.3381, 0.0133], ["Ga", 0.1658, 0.6668, 0.053], ["Ga", 0.3341, 0.9983, 0.0541], ["Ga", 0.1653, 0.1658, 0.0547], ["Ga", 0.3355, 0.5016, 0.0546], ["Ga", 0.5001, 0.8332, 0.053], ["Ga", 0.5027, 0.3357, 0.0541], ["Ga", 0.6679, 0.6676, 0.0535], ["Ga", 0.8347, 0.0006, 0.053], ["Ga", 0.6657, 0.1658, 0.0533], ["Ga", 0.8342, 0.5018, 0.053], ["Ga", 0.0011, 0.8349, 0.053], ["Ga", 0.9987, 0.3342, 0.0538], ["N", 0.0, 0.5, 0.0666], ["N", 0.1667, 0.8333, 0.0666], ["N", 0.0, 0.0, 0.0666], ["N", 0.1667, 0.3333, 0.0666], ["N", 0.3333, 0.6667, 0.0666], ["N", 0.3333, 0.1667, 0.0666], ["N", 0.5, 0.5, 0.0666], ["N", 0.6667, 0.8333, 0.0666], ["N", 0.5, 0.0, 0.0666], ["N", 0.6667, 0.3333, 0.0666], ["N", 0.8333, 0.6667, 0.0666], ["N", 0.8333, 0.1667, 0.0666], ["Ga", 0.0, 0.5, 0.1068], ["Ga", 0.1667, 0.8333, 0.1068], ["Ga", 0.0, 0.0, 0.1068], ["Ga", 0.1667, 0.3333, 0.1068], ["Ga", 0.3333, 0.6667, 0.1068], ["Ga", 0.3333, 0.1667, 0.1068], ["Ga", 0.5, 0.5, 0.1068], ["Ga", 0.6667, 0.8333, 0.1068], ["Ga", 0.5, 0.0, 0.1068], ["Ga", 0.6667, 0.3333, 0.1068], ["Ga", 0.8333, 0.6667, 0.1068], ["Ga", 0.8333, 0.1667, 0.1068], ["N", 0.1667, 0.6667, 0.12], ["N", 0.3333, 1.0, 0.12], ["N", 0.1667, 0.1667, 0.12], ["N", 0.3333, 0.5, 0.12], ["N", 0.5, 0.8333, 0.12], ["N", 0.5, 0.3333, 0.12], ["N", 0.6667, 0.6667, 0.12], ["N", 0.8333, 1.0, 0.12], ["N", 0.6667, 0.1667, 0.12], ["N", 0.8333, 0.5, 0.12], ["N", 0.0, 0.8333, 0.12], ["N", 1.0, 0.3333, 0.12], ["Ga", 0.1667, 0.6667, 0.1603], ["Ga", 0.3333, 1.0, 0.1603], ["Ga", 0.1667, 0.1667, 0.1603], ["Ga", 0.3333, 0.5, 0.1603], ["Ga", 0.5, 0.8333, 0.1603], ["Ga", 0.5, 0.3333, 0.1603], ["Ga", 0.6667, 0.6667, 0.1603], ["Ga", 0.8333, 1.0, 0.1603], ["Ga", 0.6667, 0.1667, 0.1603], ["Ga", 0.8333, 0.5, 0.1603], ["Ga", 0.0, 0.8333, 0.1603], ["Ga", 1.0, 0.3333, 0.1603], ["N", 0.0, 0.5, 0.1734], ["N", 0.1667, 0.8333, 0.1734], ["N", 0.0, 0.0, 0.1734], ["N", 0.1667, 0.3333, 0.1734], ["N", 0.3333, 0.6667, 0.1734], ["N", 0.3333, 0.1667, 0.1734], ["N", 0.5, 0.5, 0.1734], ["N", 0.6667, 0.8333, 0.1734], ["N", 0.5, 0.0, 0.1734], ["N", 0.6667, 0.3333, 0.1734], ["N", 0.8333, 0.6667, 0.1734], ["N", 0.8333, 0.1667, 0.1734], ["Ga", 0.0, 0.5, 0.2137], ["Ga", 0.1667, 0.8333, 0.2137], ["Ga", 0.0, 0.0, 0.2137], ["Ga", 0.1667, 0.3333, 0.2137], ["Ga", 0.3333, 0.6667, 0.2137], ["Ga", 0.3333, 0.1667, 0.2137], ["Ga", 0.5, 0.5, 0.2137], ["Ga", 0.6667, 0.8333, 0.2137], ["Ga", 0.5, 0.0, 0.2137], ["Ga", 0.6667, 0.3333, 0.2137], ["Ga", 0.8333, 0.6667, 0.2137], ["Ga", 0.8333, 0.1667, 0.2137], ["N", 0.1667, 0.6667, 0.2269], ["N", 0.3333, 1.0, 0.2269], ["N", 0.1667, 0.1667, 0.2269], ["N", 0.3333, 0.5, 0.2269], ["N", 0.5, 0.8333, 0.2269], ["N", 0.5, 0.3333, 0.2269], ["N", 0.6667, 0.6667, 0.2269], ["N", 0.8333, 1.0, 0.2269], ["N", 0.6667, 0.1667, 0.2269], ["N", 0.8333, 0.5, 0.2269], ["N", 0.0, 0.8333, 0.2269], ["N", 1.0, 0.3333, 0.2269], ["H", 0.3333, 1.0, 0.2478], ["H", 0.1667, 0.1667, 0.2478], ["H", 0.3333, 0.5, 0.2478], ["H", 0.5, 0.8333, 0.2478], ["H", 0.6667, 0.6667, 0.2478], ["H", 0.6667, 0.1667, 0.2478], ["H", 0.8333, 0.5, 0.2478], ["H", 0.0, 0.8333, 0.2478], ["H", 1.0, 0.3333, 0.2478], ["Si", 0.8206, 0.2853, 0.6414], ["O", 0.7041, 0.8407, 0.7915], ["Si", 0.0745, 0.2614, 0.6367], ["O", 0.4692, 0.963, 0.9613], ["O", 0.5646, 0.0053, 0.8739], ["O", 0.9888, 0.9254, 0.6147], ["O", 0.4303, 0.3858, 0.6573], ["O", 0.4758, 0.4852, 0.858], ["O", 0.6506, 0.9174, 0.7374], ["Si", 0.136, 0.3471, 0.8995], ["O", 0.7989, 0.1916, 0.7298], ["O", 0.9765, 0.142, 0.7445], ["O", 0.1509, 0.1853, 0.7852], ["Ba", 0.8242, 0.5369, 0.9074], ["O", 0.9433, 0.3837, 0.7684], ["O", 0.23, 0.9388, 0.869], ["Si", 0.2745, 0.0471, 0.895], ["Si", 0.2099, 0.5857, 0.6315], ["Si", 0.8248, 0.3266, 0.9516], ["O", 0.1958, 0.8747, 0.9629], ["O", 0.4268, 0.4616, 0.8041], ["Si", 0.1049, 0.1165, 0.8155], ["O", 0.2586, 0.3245, 0.7412], ["O", 0.9387, 0.578, 0.7994], ["O", 0.8805, 0.9291, 0.9254], ["O", 0.8312, 0.2854, 0.608], ["Si", 0.528, 0.3948, 0.6836], ["O", 0.6887, 0.8462, 0.9633], ["O", 0.809, 0.3131, 0.9191], ["Si", 0.2817, 0.6065, 0.9351], ["O", 0.6729, 0.4315, 0.8179], ["O", 0.43, 0.6236, 0.9252], ["O", 0.1851, 0.4271, 0.6333], ["O", 0.2362, 0.8261, 0.8213], ["Si", 0.328, 0.2507, 0.6394], ["O", 0.0099, 0.7543, 0.7335], ["O", 0.4334, 0.8226, 0.7889], ["Si", 0.8516, 0.851, 0.7999], ["O", 0.6582, 0.1772, 0.6518], ["O", 0.3573, 0.0109, 0.9184], ["Ba", 0.5479, 0.0729, 0.7063], ["O", 0.8545, 0.8683, 0.6625], ["O", 0.0181, 0.4018, 0.8198], ["O", 0.2804, 0.3587, 0.8915], ["Si", 0.1292, 0.171, 0.752], ["Si", 0.7891, 0.8869, 0.6902], ["O", 0.8289, 0.1897, 0.9637], ["O", 0.2153, 0.8652, 0.7697], ["O", 0.6049, 0.3715, 0.874], ["O", 0.5944, 0.299, 0.6128], ["Si", 0.0846, 0.8782, 0.7556], ["Si", 0.9952, 0.6307, 0.7133], ["Si", 0.3595, 0.4701, 0.724], ["Si", 0.5303, 0.1553, 0.6303], ["Si", 0.5229, 0.5523, 0.9323], ["O", 0.5155, 0.7102, 0.829], ["Si", 0.2795, 0.9724, 0.837], ["O", 0.419, 0.7775, 0.7052], ["O", 0.5095, 0.2498, 0.6918], ["O", 0.1225, 0.2365, 0.8361], ["Ba", 0.6782, 0.0335, 0.917], ["O", 0.8888, 0.4728, 0.7234], ["O", 0.5064, 0.5039, 0.9637], ["Ba", 0.47, 0.2964, 0.7797], ["O", 0.0756, 0.5753, 0.6155], ["O", 0.9434, 0.9929, 0.8176], ["O", 0.6838, 0.6748, 0.9247], ["Si", 0.8485, 0.8183, 0.631], ["O", 0.9593, 0.4739, 0.962], ["O", 0.0651, 0.0796, 0.9625], ["O", 0.3505, 0.6785, 0.6141], ["O", 0.7766, 0.0304, 0.692], ["Si", 0.8256, 0.052, 0.7262], ["Si", 0.02, 0.4909, 0.7931], ["Si", 0.2682, 0.6446, 0.6947], ["O", 0.0315, 0.1999, 0.6053], ["O", 0.2685, 0.5125, 0.8397], ["Si", 0.5865, 0.0691, 0.8444], ["O", 0.4784, 0.4502, 0.7099], ["Si", 0.424, 0.538, 0.8312], ["O", 0.1525, 0.6561, 0.7124], ["O", 0.288, 0.7533, 0.9285], ["O", 0.1662, 0.1963, 0.6498], ["Si", 0.5683, 0.8372, 0.8073], ["O", 0.0523, 0.3562, 0.8726], ["O", 0.8492, 0.5258, 0.8517], ["O", 0.6853, 0.5141, 0.6751], ["O", 0.8565, 0.4382, 0.652], ["O", 0.7121, 0.8021, 0.6152], ["O", 0.6363, 0.75, 0.697], ["O", 0.2632, 0.5761, 0.9677], ["O", 0.9518, 0.658, 0.683], ["Si", 0.821, 0.3364, 0.7446], ["O", 0.4469, 0.0728, 0.8323], ["Si", 0.7824, 0.7989, 0.9458], ["O", 0.3344, 0.2901, 0.6064], ["Si", 0.6931, 0.3732, 0.8483], ["O", 0.1771, 0.6158, 0.786], ["O", 0.7065, 0.2368, 0.8436], ["Si", 0.2688, 0.7834, 0.791], ["O", 0.2091, 0.0563, 0.8227], ["O", 0.0366, 0.2, 0.9165], ["O", 0.1569, 0.4762, 0.9191], ["O", 0.6312, 0.9884, 0.822], ["O", 0.8623, 0.7375, 0.9638], ["Si", 0.1155, 0.3781, 0.8415], ["Si", 0.3243, 0.9002, 0.9433], ["O", 0.4949, 0.0149, 0.614], ["Si", 0.5471, 0.7677, 0.7219], ["O", 0.6855, 0.3283, 0.9635], ["Si", 0.0379, 0.0652, 0.9295], ["O", 0.9584, 0.857, 0.7762], ["O", 0.3798, 0.1342, 0.6419], ["O", 0.3636, 0.1965, 0.881], ["O", 0.2647, 0.4993, 0.7024], ["O", 0.8197, 0.7166, 0.8193], ["O", 0.5085, 0.4285, 0.9131], ["O", 0.6704, 0.3006, 0.7546], ["O", 0.1396, 0.0309, 0.9116], ["O", 0.9356, 0.2428, 0.6525], ["Si", 0.8276, 0.5762, 0.8206], ["O", 0.2366, 0.6501, 0.6625], ["Si", 0.4374, 0.3684, 0.8825], ["Si", 0.8325, 0.5664, 0.6602], ["O", 0.4568, 0.6225, 0.74], ["O", 0.1595, 0.0419, 0.7446], ["O", 0.8435, 0.6647, 0.6333], ["O", 0.8772, 0.9277, 0.7187]]}, "structure_after_r2scan": {"lattice_angstrom": [[9.567, 5.524, 0.0], [-9.567, 5.524, 0.0], [0.0, 0.0, 48.615]], "sites_fractional": [["Ga", 0.0068, 0.501, 0.5805], ["Ga", 0.1672, 0.8335, 0.5715], ["Ga", 0.9975, 0.0032, 0.581], ["Ga", 0.1603, 0.3154, 0.5785], ["Ga", 0.3363, 0.6666, 0.5774], ["Ga", 0.3359, 0.1768, 0.5768], ["Ga", 0.4966, 0.4914, 0.5724], ["Ga", 0.6706, 0.831, 0.5793], ["Ga", 0.5014, 0.9971, 0.577], ["Ga", 0.6679, 0.32, 0.5793], ["Ga", 0.8341, 0.6622, 0.5746], ["Ga", 0.8446, 0.1774, 0.5788], ["N", 0.1709, 0.6689, 0.5633], ["N", 0.3334, 0.0043, 0.5646], ["N", 0.1618, 0.1551, 0.5626], ["N", 0.3291, 0.4924, 0.5652], ["N", 0.5046, 0.8303, 0.5647], ["N", 0.5058, 0.3329, 0.5622], ["N", 0.6661, 0.6612, 0.5641], ["N", 0.8322, 0.0005, 0.5655], ["N", 0.6669, 0.1598, 0.563], ["N", 0.8348, 0.495, 0.5667], ["N", 0.9976, 0.8295, 0.5636], ["N", 0.0087, 0.3419, 0.5636], ["Ga", 0.1666, 0.6653, 0.5234], ["Ga", 0.3348, 0.0024, 0.5237], ["Ga", 0.1651, 0.1648, 0.5237], ["Ga", 0.3306, 0.498, 0.5241], ["Ga", 0.5014, 0.8335, 0.5245], ["Ga", 0.501, 0.3324, 0.523], ["Ga", 0.6668, 0.6671, 0.5233], ["Ga", 0.8336, 0.0012, 0.5252], ["Ga", 0.6672, 0.1659, 0.524], ["Ga", 0.8335, 0.4977, 0.5248], ["Ga", 0.9994, 0.8345, 0.5233], ["Ga", 0.0009, 0.3344, 0.5243], ["N", 0.0, 0.5, 0.5105], ["N", 0.1667, 0.8333, 0.5105], ["N", 0.0, 0.0, 0.5105], ["N", 0.1667, 0.3333, 0.5105], ["N", 0.3333, 0.6667, 0.5105], ["N", 0.3333, 0.1667, 0.5105], ["N", 0.5, 0.5, 0.5105], ["N", 0.6667, 0.8333, 0.5105], ["N", 0.5, 0.0, 0.5105], ["N", 0.6667, 0.3333, 0.5105], ["N", 0.8333, 0.6667, 0.5105], ["N", 0.8333, 0.1667, 0.5105], ["Ga", 0.0, 0.5, 0.4703], ["Ga", 0.1667, 0.8333, 0.4703], ["Ga", 0.0, 0.0, 0.4703], ["Ga", 0.1667, 0.3333, 0.4703], ["Ga", 0.3333, 0.6667, 0.4703], ["Ga", 0.3333, 0.1667, 0.4703], ["Ga", 0.5, 0.5, 0.4703], ["Ga", 0.6667, 0.8333, 0.4703], ["Ga", 0.5, 0.0, 0.4703], ["Ga", 0.6667, 0.3333, 0.4703], ["Ga", 0.8333, 0.6667, 0.4703], ["Ga", 0.8333, 0.1667, 0.4703], ["N", 0.1667, 0.6667, 0.4571], ["N", 0.3333, 1.0, 0.4571], ["N", 0.1667, 0.1667, 0.4571], ["N", 0.3333, 0.5, 0.4571], ["N", 0.5, 0.8333, 0.4571], ["N", 0.5, 0.3333, 0.4571], ["N", 0.6667, 0.6667, 0.4571], ["N", 0.8333, 1.0, 0.4571], ["N", 0.6667, 0.1667, 0.4571], ["N", 0.8333, 0.5, 0.4571], ["N", 0.0, 0.8333, 0.4571], ["N", 1.0, 0.3333, 0.4571], ["Ga", 0.1667, 0.6667, 0.4169], ["Ga", 0.3333, 1.0, 0.4169], ["Ga", 0.1667, 0.1667, 0.4169], ["Ga", 0.3333, 0.5, 0.4169], ["Ga", 0.5, 0.8333, 0.4169], ["Ga", 0.5, 0.3333, 0.4169], ["Ga", 0.6667, 0.6667, 0.4169], ["Ga", 0.8333, 1.0, 0.4169], ["Ga", 0.6667, 0.1667, 0.4169], ["Ga", 0.8333, 0.5, 0.4169], ["Ga", 0.0, 0.8333, 0.4169], ["Ga", 1.0, 0.3333, 0.4169], ["N", 0.0, 0.5, 0.4037], ["N", 0.1667, 0.8333, 0.4037], ["N", 0.0, 0.0, 0.4037], ["N", 0.1667, 0.3333, 0.4037], ["N", 0.3333, 0.6667, 0.4037], ["N", 0.3333, 0.1667, 0.4037], ["N", 0.5, 0.5, 0.4037], ["N", 0.6667, 0.8333, 0.4037], ["N", 0.5, 0.0, 0.4037], ["N", 0.6667, 0.3333, 0.4037], ["N", 0.8333, 0.6667, 0.4037], ["N", 0.8333, 0.1667, 0.4037], ["Ga", 0.0, 0.5, 0.3634], ["Ga", 0.1667, 0.8333, 0.3634], ["Ga", 0.0, 0.0, 0.3634], ["Ga", 0.1667, 0.3333, 0.3634], ["Ga", 0.3333, 0.6667, 0.3634], ["Ga", 0.3333, 0.1667, 0.3634], ["Ga", 0.5, 0.5, 0.3634], ["Ga", 0.6667, 0.8333, 0.3634], ["Ga", 0.5, 0.0, 0.3634], ["Ga", 0.6667, 0.3333, 0.3634], ["Ga", 0.8333, 0.6667, 0.3634], ["Ga", 0.8333, 0.1667, 0.3634], ["N", 0.1667, 0.6667, 0.3503], ["N", 0.3333, 1.0, 0.3503], ["N", 0.1667, 0.1667, 0.3503], ["N", 0.3333, 0.5, 0.3503], ["N", 0.5, 0.8333, 0.3503], ["N", 0.5, 0.3333, 0.3503], ["N", 0.6667, 0.6667, 0.3503], ["N", 0.8333, 1.0, 0.3503], ["N", 0.6667, 0.1667, 0.3503], ["N", 0.8333, 0.5, 0.3503], ["N", 0.0, 0.8333, 0.3503], ["N", 1.0, 0.3333, 0.3503], ["H", 0.3333, 1.0, 0.3293], ["H", 0.1667, 0.1667, 0.3293], ["H", 0.3333, 0.5, 0.3293], ["H", 0.5, 0.8333, 0.3293], ["H", 0.6667, 0.6667, 0.3293], ["H", 0.6667, 0.1667, 0.3293], ["H", 0.8333, 0.5, 0.3293], ["H", 0.0, 0.8333, 0.3293], ["H", 1.0, 0.3333, 0.3293], ["Ga", 0.9994, 0.5045, 0.998], ["Ga", 0.1666, 0.8375, 0.9995], ["Ga", 0.0048, 0.0066, 0.9971], ["Ga", 0.1695, 0.3422, 0.0045], ["Ga", 0.3274, 0.6616, 1.0], ["Ga", 0.3356, 0.1699, 0.0062], ["Ga", 0.5027, 0.5043, 0.9999], ["Ga", 0.6655, 0.8352, 0.0005], ["Ga", 0.498, 0.9991, 0.998], ["Ga", 0.6695, 0.3363, 0.9998], ["Ga", 0.8365, 0.6768, 0.9997], ["Ga", 0.8318, 0.1676, 0.9997], ["N", 0.1641, 0.6695, 0.0128], ["N", 0.3353, 0.0032, 0.0135], ["N", 0.1692, 0.1729, 0.0134], ["N", 0.3379, 0.5021, 0.0148], ["N", 0.4956, 0.8314, 0.0123], ["N", 0.5028, 0.3369, 0.0131], ["N", 0.6668, 0.6692, 0.0136], ["N", 0.8372, 0.0033, 0.0122], ["N", 0.6627, 0.164, 0.0132], ["N", 0.8343, 0.5079, 0.013], ["N", 0.005, 0.8433, 0.013], ["N", 0.0007, 0.3371, 0.013], ["Ga", 0.1655, 0.6666, 0.0528], ["Ga", 0.3339, 0.9985, 0.0538], ["Ga", 0.1651, 0.1662, 0.0542], ["Ga", 0.3351, 0.5013, 0.0543], ["Ga", 0.4993, 0.8331, 0.0528], ["Ga", 0.5025, 0.3356, 0.0538], ["Ga", 0.6673, 0.6672, 0.0533], ["Ga", 0.8343, 0.0006, 0.0526], ["Ga", 0.6654, 0.1656, 0.0529], ["Ga", 0.834, 0.5019, 0.0528], ["Ga", 0.0006, 0.8347, 0.0529], ["Ga", 0.9987, 0.3341, 0.0535], ["N", 0.0, 0.5, 0.0666], ["N", 0.1667, 0.8333, 0.0666], ["N", 0.0, 0.0, 0.0666], ["N", 0.1667, 0.3333, 0.0666], ["N", 0.3333, 0.6667, 0.0666], ["N", 0.3333, 0.1667, 0.0666], ["N", 0.5, 0.5, 0.0666], ["N", 0.6667, 0.8333, 0.0666], ["N", 0.5, 0.0, 0.0666], ["N", 0.6667, 0.3333, 0.0666], ["N", 0.8333, 0.6667, 0.0666], ["N", 0.8333, 0.1667, 0.0666], ["Ga", 0.0, 0.5, 0.1068], ["Ga", 0.1667, 0.8333, 0.1068], ["Ga", 0.0, 0.0, 0.1068], ["Ga", 0.1667, 0.3333, 0.1068], ["Ga", 0.3333, 0.6667, 0.1068], ["Ga", 0.3333, 0.1667, 0.1068], ["Ga", 0.5, 0.5, 0.1068], ["Ga", 0.6667, 0.8333, 0.1068], ["Ga", 0.5, 0.0, 0.1068], ["Ga", 0.6667, 0.3333, 0.1068], ["Ga", 0.8333, 0.6667, 0.1068], ["Ga", 0.8333, 0.1667, 0.1068], ["N", 0.1667, 0.6667, 0.12], ["N", 0.3333, 1.0, 0.12], ["N", 0.1667, 0.1667, 0.12], ["N", 0.3333, 0.5, 0.12], ["N", 0.5, 0.8333, 0.12], ["N", 0.5, 0.3333, 0.12], ["N", 0.6667, 0.6667, 0.12], ["N", 0.8333, 1.0, 0.12], ["N", 0.6667, 0.1667, 0.12], ["N", 0.8333, 0.5, 0.12], ["N", 0.0, 0.8333, 0.12], ["N", 1.0, 0.3333, 0.12], ["Ga", 0.1667, 0.6667, 0.1603], ["Ga", 0.3333, 1.0, 0.1603], ["Ga", 0.1667, 0.1667, 0.1603], ["Ga", 0.3333, 0.5, 0.1603], ["Ga", 0.5, 0.8333, 0.1603], ["Ga", 0.5, 0.3333, 0.1603], ["Ga", 0.6667, 0.6667, 0.1603], ["Ga", 0.8333, 1.0, 0.1603], ["Ga", 0.6667, 0.1667, 0.1603], ["Ga", 0.8333, 0.5, 0.1603], ["Ga", 0.0, 0.8333, 0.1603], ["Ga", 1.0, 0.3333, 0.1603], ["N", 0.0, 0.5, 0.1734], ["N", 0.1667, 0.8333, 0.1734], ["N", 0.0, 0.0, 0.1734], ["N", 0.1667, 0.3333, 0.1734], ["N", 0.3333, 0.6667, 0.1734], ["N", 0.3333, 0.1667, 0.1734], ["N", 0.5, 0.5, 0.1734], ["N", 0.6667, 0.8333, 0.1734], ["N", 0.5, 0.0, 0.1734], ["N", 0.6667, 0.3333, 0.1734], ["N", 0.8333, 0.6667, 0.1734], ["N", 0.8333, 0.1667, 0.1734], ["Ga", 0.0, 0.5, 0.2137], ["Ga", 0.1667, 0.8333, 0.2137], ["Ga", 0.0, 0.0, 0.2137], ["Ga", 0.1667, 0.3333, 0.2137], ["Ga", 0.3333, 0.6667, 0.2137], ["Ga", 0.3333, 0.1667, 0.2137], ["Ga", 0.5, 0.5, 0.2137], ["Ga", 0.6667, 0.8333, 0.2137], ["Ga", 0.5, 0.0, 0.2137], ["Ga", 0.6667, 0.3333, 0.2137], ["Ga", 0.8333, 0.6667, 0.2137], ["Ga", 0.8333, 0.1667, 0.2137], ["N", 0.1667, 0.6667, 0.2269], ["N", 0.3333, 1.0, 0.2269], ["N", 0.1667, 0.1667, 0.2269], ["N", 0.3333, 0.5, 0.2269], ["N", 0.5, 0.8333, 0.2269], ["N", 0.5, 0.3333, 0.2269], ["N", 0.6667, 0.6667, 0.2269], ["N", 0.8333, 1.0, 0.2269], ["N", 0.6667, 0.1667, 0.2269], ["N", 0.8333, 0.5, 0.2269], ["N", 0.0, 0.8333, 0.2269], ["N", 1.0, 0.3333, 0.2269], ["H", 0.3333, 1.0, 0.2478], ["H", 0.1667, 0.1667, 0.2478], ["H", 0.3333, 0.5, 0.2478], ["H", 0.5, 0.8333, 0.2478], ["H", 0.6667, 0.6667, 0.2478], ["H", 0.6667, 0.1667, 0.2478], ["H", 0.8333, 0.5, 0.2478], ["H", 0.0, 0.8333, 0.2478], ["H", 1.0, 0.3333, 0.2478], ["Si", 0.8052, 0.2742, 0.6409], ["O", 0.6796, 0.8224, 0.7903], ["Si", 0.0606, 0.2494, 0.6364], ["O", 0.4614, 0.9643, 0.9608], ["O", 0.5401, 0.9845, 0.8736], ["O", 0.9777, 0.9161, 0.6144], ["O", 0.4121, 0.3693, 0.6574], ["O", 0.4545, 0.465, 0.8563], ["O", 0.6318, 0.9021, 0.7366], ["Si", 0.1217, 0.3402, 0.8992], ["O", 0.7793, 0.175, 0.7285], ["O", 0.9594, 0.1279, 0.7425], ["O", 0.1227, 0.1612, 0.7848], ["Ba", 0.798, 0.526, 0.9044], ["O", 0.9204, 0.3653, 0.7672], ["O", 0.2069, 0.9222, 0.8689], ["Si", 0.253, 0.0329, 0.8946], ["Si", 0.2004, 0.5731, 0.6313], ["Si", 0.8211, 0.328, 0.951], ["O", 0.1856, 0.866, 0.9627], ["O", 0.4043, 0.4403, 0.8024], ["Si", 0.0783, 0.0938, 0.8151], ["O", 0.2428, 0.3051, 0.7414], ["O", 0.9104, 0.5548, 0.7979], ["O", 0.862, 0.9263, 0.9257], ["O", 0.8195, 0.2782, 0.6075], ["Si", 0.5195, 0.3873, 0.6826], ["O", 0.668, 0.8361, 0.963], ["O", 0.8038, 0.3133, 0.9185], ["Si", 0.2703, 0.5979, 0.9349], ["O", 0.6459, 0.405, 0.8168], ["O", 0.4152, 0.6097, 0.9244], ["O", 0.1747, 0.4131, 0.6304], ["O", 0.2126, 0.8069, 0.8213], ["Si", 0.3097, 0.232, 0.6402], ["O", 0.9892, 0.7349, 0.7327], ["O", 0.4081, 0.8037, 0.7879], ["Si", 0.8249, 0.8286, 0.799], ["O", 0.6449, 0.1579, 0.6502], ["O", 0.3393, 0.0015, 0.918], ["Ba", 0.5293, 0.0578, 0.7064], ["O", 0.838, 0.8518, 0.6623], ["O", 0.9925, 0.3805, 0.819], ["O", 0.2668, 0.3518, 0.8921], ["Si", 0.1086, 0.1525, 0.7514], ["Si", 0.7683, 0.8699, 0.6896], ["O", 0.8233, 0.1896, 0.963], ["O", 0.1903, 0.8454, 0.7697], ["O", 0.5816, 0.349, 0.8729], ["O", 0.5709, 0.2762, 0.6117], ["Si", 0.0601, 0.8578, 0.7552], ["Si", 0.973, 0.6106, 0.7126], ["Si", 0.3456, 0.4511, 0.7243], ["Si", 0.5122, 0.137, 0.6305], ["Si", 0.51, 0.5418, 0.9319], ["O", 0.4911, 0.6888, 0.8275], ["Si", 0.2559, 0.9536, 0.8368], ["O", 0.3966, 0.7584, 0.7061], ["O", 0.5244, 0.251, 0.6883], ["O", 0.0947, 0.214, 0.8356], ["Ba", 0.6687, 0.0361, 0.9156], ["O", 0.862, 0.4537, 0.7224], ["O", 0.4918, 0.4894, 0.9631], ["Ba", 0.4428, 0.266, 0.7801], ["O", 0.0667, 0.5658, 0.6156], ["O", 0.918, 0.9674, 0.8174], ["O", 0.6711, 0.6669, 0.9251], ["Si", 0.8367, 0.8098, 0.6306], ["O", 0.9562, 0.4734, 0.9617], ["O", 0.0571, 0.0756, 0.962], ["O", 0.3415, 0.6688, 0.6143], ["O", 0.7581, 0.0145, 0.6908], ["Si", 0.8066, 0.0357, 0.7252], ["Si", 0.9948, 0.47, 0.7924], ["Si", 0.249, 0.623, 0.6952], ["O", 0.016, 0.1852, 0.6051], ["O", 0.2456, 0.4903, 0.8378], ["Si", 0.5619, 0.0473, 0.844], ["O", 0.461, 0.4261, 0.71], ["Si", 0.4011, 0.5166, 0.8295], ["O", 0.1276, 0.6291, 0.7118], ["O", 0.2842, 0.7485, 0.9289], ["O", 0.148, 0.182, 0.6504], ["Si", 0.543, 0.8167, 0.8062], ["O", 0.0362, 0.3439, 0.8722], ["O", 0.8235, 0.5036, 0.8501], ["O", 0.6687, 0.5189, 0.6729], ["O", 0.83, 0.4242, 0.6507], ["O", 0.7023, 0.7972, 0.6146], ["O", 0.6139, 0.7344, 0.6959], ["O", 0.2544, 0.5669, 0.9678], ["O", 0.9357, 0.6429, 0.682], ["Si", 0.7972, 0.317, 0.7437], ["O", 0.4232, 0.0543, 0.8321], ["Si", 0.7668, 0.7943, 0.9459], ["O", 0.3135, 0.2685, 0.6073], ["Si", 0.6688, 0.3497, 0.8472], ["O", 0.1518, 0.5961, 0.7857], ["O", 0.6842, 0.2143, 0.843], ["Si", 0.2435, 0.7633, 0.7908], ["O", 0.1852, 0.0364, 0.8222], ["O", 0.0232, 0.1933, 0.9162], ["O", 0.1435, 0.4704, 0.9187], ["O", 0.6044, 0.9668, 0.8213], ["O", 0.8529, 0.7415, 0.9642], ["Si", 0.0922, 0.3585, 0.8406], ["Si", 0.3149, 0.8947, 0.9432], ["O", 0.4738, 0.997, 0.6135], ["Si", 0.5282, 0.7508, 0.7217], ["O", 0.682, 0.3301, 0.963], ["Si", 0.0227, 0.0577, 0.9293], ["O", 0.9316, 0.836, 0.7751], ["O", 0.3623, 0.1161, 0.6427], ["O", 0.3392, 0.1824, 0.8806], ["O", 0.2499, 0.4799, 0.7028], ["O", 0.7894, 0.6911, 0.8177], ["O", 0.4999, 0.4229, 0.9115], ["O", 0.6446, 0.2759, 0.7536], ["O", 0.1159, 0.0139, 0.9108], ["O", 0.9253, 0.2392, 0.6521], ["Si", 0.799, 0.5517, 0.819], ["O", 0.2228, 0.6281, 0.6628], ["Si", 0.4181, 0.3549, 0.8818], ["Si", 0.8157, 0.5577, 0.6592], ["O", 0.444, 0.6047, 0.7397], ["O", 0.1371, 0.0217, 0.744], ["O", 0.8324, 0.6554, 0.6314], ["O", 0.8553, 0.9091, 0.7181]]}, "definitions": "The barrier for holes is the channel's valence edge less the insulator's, and that for electrons is the insulator's conduction edge less the channel's. By our own rule, the glass's valence edge passes over one filled level for every 20 anions, which in oxides usually puts it 0.2 to 0.7 eV under the highest, and with nitrogen can put it further. Its conduction edge passes over up to as many empty levels that are spread over fewer than ten atoms.", "run_times": ["r²SCAN and HSE06 on the channel's crystal (4 atoms): 11 s on 16 vCPUs (Intel Xeon).", "melt, quench and vibrations of the glass with PET-MAD, 6 runs (113 atoms): 2,093 to 2,197 s each on 4 vCPUs (AMD EPYC).", "r²SCAN relaxation of the glass in the DFT code, 6 runs (113 atoms): 228 to 357 s each on 16 vCPUs (AMD EPYC, Intel Xeon).", "levels of the glass in the DFT code, once with HSE06 and twice with dielectric-dependent PBE0, 6 runs (113 atoms): 229 to 503 s each on 16 vCPUs (AMD EPYC, Intel Xeon).", "melt and quench of the insulator on the channel with PET-MAD, 10 runs (296 atoms): 803 to 2,143 s each on 16 vCPUs (AMD EPYC, Intel Xeon).", "r²SCAN relaxation of the stack in the DFT code, 10 runs (386 atoms): 440 to 1,525 s each on 16 vCPUs (AMD EPYC, Intel Xeon)."]}